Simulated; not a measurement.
{"formula": "CsYGe2Cl8", "space_group": "P-1", "property": "Bader charges", "method": {"name": "r²SCAN+rVV10, with Bader's analysis of the density", "program": "our DFT code", "known_error": "In our tests on over 100 crystals, our DFT code's and VASP's mean charges of an element differed by 0.01 e in the median, and by about 0.3 e at most, in perchlorates, where our DFT code's match a calculation with all the electrons."}, "notes": ["Sites are numbered by element in the order of the structure's list, and are given only where an element's atoms differ by 0.05 e or more.", "A Bader charge is not an oxidation state: in a salt it's usually smaller, and in an alloy it also counts how the atoms share the space.", "Our own script averages the atoms' charges, and gives any maximum of the density on a bond between two like atoms of a non-metal or metalloid to those atoms.", "The remaining notes are on the crystal's structure and ground state.", "The gap of a halide in r²SCAN+rVV10 is typically 25 to 35% too narrow, by our tests."], "caution": "The crystal's structure or ground state is in some doubt; see the notes after the results.", "structure": {"cell": {"a": 5.932, "b": 7.268, "c": 8.961, "alpha": 84.02, "beta": 103.74, "gamma": 100.72}, "sites": [["Cs", "1a", 0, 0, 0], ["Y", "1b", 0, 0, 0.5], ["Ge", "2i", 0.4438, 0.6304, 0.3061], ["Cl", "2i", 0.0892, 0.7154, 0.3619], ["Cl", "2i", 0.2039, 0.2505, 0.3282], ["Cl", "2i", 0.3056, 0.628, 0.0515], ["Cl", "2i", 0.3853, 0.0213, 0.7235]], "relaxed_in": "r²SCAN+rVV10", "starting_structure": "a calculated one from the Alexandria database"}, "values": {"mean_charges_e": {"Cs": 0.89, "Y": 2.18, "Ge": 1.16, "Cl": -0.67}, "charges_of_unlike_sites_e": {"Cl1": -0.68, "Cl2": -0.73, "Cl3": -0.6, "Cl4": -0.69}, "mean_basin_volumes_Å3": {"Cs": 38.2, "Y": 14.0, "Ge": 20.6, "Cl": 32.8}}, "ground_state": {"method": "r²SCAN+rVV10", "program": "our DFT code", "energy_above_hull_meV_per_atom": 65, "magnetic_order": "none"}, "notes_on_the_results": {"notes": ["The basins leave out 3% of the cell, where the density is under 0.001 electrons per bohr³.", "The remaining notes are on the crystal's structure and ground state.", "The crystal's relaxation moved far from the starting structure."]}, "run_times": {"this_property": ["Our DFT code, r²SCAN+rVV10 single point with Bader charges (12 atoms, 120 k-points): 22 s on 16 vCPUs (Intel Xeon)."]}}